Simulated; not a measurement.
{"formula": "SrTaF7", "space_group": "P2_1/m", "property": "point defect", "of": {"defect": "Sr vacancy"}, "method": {"name": "r²SCAN supercell at one k-point, searched from several starting structures in PBEsol, corrected for its size, and set against HSE06's band edges", "program": "VASP 6.6.1, with our DFT code for the band edges and the permittivity, and pydefect 0.10.1 for the correction", "known_error": "This sort of defect wasn't checked systematically, but donors' levels deeper than 0.1 eV were 0.4 eV from measured ones on average, and anion vacancies' 0.6 eV; formation energies were 0.5 eV off for Schottky and Frenkel pairs, nearly all in halides, and a like calculation of neutral oxygen vacancies was 0.8 eV off."}, "notes": ["Charges from +2 to −2 were calculated, in a supercell of 72 atoms whose images lie 9.9 Å apart. There, at one mean-value k-point, away from Γ, VASP relaxed 42 defect structures with PBEsol, and then, with r²SCAN, the best at each charge that the defect held. A relaxation stops, often at its first step in the second functional, once it is predicted to gain under 4 meV more in the first or 8 meV in the second, and that gain is counted. One that runs out of steps may have up to 50 meV left. The size correction (after Kumagai and Oba) uses a static permittivity of 7.7 to 8.6 by axis.", "The band edges are HSE06's, by our DFT code, 7.8 eV apart. Aligned by the mean electrostatic potential, HSE06's valence-band top lies 1.09 eV below r²SCAN's, and its conduction-band bottom 0.49 eV above r²SCAN's, whose gap is 6.26 eV with the supercell's settings. These values leave out spin–orbit coupling, which narrows the ground state's gap by 0.04 eV. Unless it is said below, a deep level stays put while those edges move, so its depth changes by that edge's shift.", "Only the nearest neighbours are listed, so longer bonds may be left out.", "The remaining notes are on the crystal's structure and ground state.", "The gap of a halide in r²SCAN is typically 25 to 35% too narrow, by our tests."], "caution": "Some of these results are doubtful; see the notes after them.", "structure": {"cell": {"a": 4.875, "b": 7.218, "c": 6.718, "beta": 94.29}, "sites": [["Sr", "2e", 0.031, 0.25, 0.3169], ["Ta", "2e", 0.4644, 0.25, 0.7817], ["F", "2e", 0.1671, 0.25, 0.9542], ["F", "2e", 0.5837, 0.25, 0.5053], ["F", "2e", 0.649, 0.25, 0.0514], ["F", "4f", 0.1923, 0.0758, 0.6412], ["F", "4f", 0.3239, 0.5264, 0.2155]], "relaxed_in": "r²SCAN", "starting_structure": "a calculated one from the Materials Project"}, "values": {"stable_charges": null, "transition_levels": null, "formation_energy_with_fermi_level_at_valence_band_top_eV": null, "formation_energy_with_fermi_level_in_mid_gap_eV": null}, "ground_state": {"method": "r²SCAN", "program": "our DFT code", "energy_above_hull_meV_per_atom": 0, "magnetic_order": "none"}, "notes_on_the_results": {"notes": ["The defect's levels aren't settled, since at a charge of 0 a run didn't finish or didn't settle.", "The study goes on without counting those runs of the defect, so none of the numbers below is settled. The perfect crystal itself may gain by the distortion that one of the defect's states sets off. As the Fermi level rises through the gap, the defect's charge goes from +2 to −1, then −2. (+2/−1) isn't settled: at a charge of +1, its electron might trap itself in so polar a crystal, and no distortion that would trap it was calculated. Whatever that state's energy, the charges +2 and 0 cross 0.78 eV above the valence-band top and 7.07 eV below the conduction-band bottom. (−1/−2) lies 2.94 eV above the valence-band top and 4.91 eV below the conduction-band bottom: its hole traps itself on a single F (one with 1 Sr and 1 Ta neighbours). That comes from the closed shell's own orbital, counted from the band edge, which avoids the self-interaction that spreads such a carrier. This level moves with that edge, so HSE06's shift is no part of its depth.", "At a charge of −2, its 10 nearest F (at first 2.48 to 2.89 Å away) move about 0.1 Å outwards. At a charge of +2, one F atom nearby moves 2.2 Å towards the site, and then has 1 F at 1.42 Å, while 3 other F atoms move 1.2 to 1.5 Å, and 4 atoms have between them formed 2 F–F bonds of 1.43 Å. At a charge of −1 the defect has the trapped hole. 94% of its orbital is on one F. The F's bond to Ta, of 1.96 Å, lengthens by 0.50 Å, and its bond to Sr, of 2.51 Å, lengthens by 0.32 Å. The angle between those two bonds closes from 149° to 126°.", "Formation energy, not settled: −0.44 eV with the Fermi level in mid-gap (2.36 eV at the valence-band top and −8.28 eV at the conduction-band bottom), under the conditions of growth that favour the defect most, with a chemical potential, counted from the element at 0 K, of −11.46 eV for Sr, in equilibrium with F₂ gas at 1000 K and 1 bar and solid TaF₅ from the Materials Project. Under the conditions that favour it least, it costs 7.43 eV more. Where the energy is below zero, the defect would form until it had moved the Fermi level.", "At a charge of −1 the defect can capture an electron from the conduction-band bottom, which frees 4.91 eV. Its luminescence isn't settled, since its levels aren't, so these numbers are only for information. The atoms then move, by 6.3 amu^½ Å in mass-weighted distance, and give 2.36 eV to phonons, so the emission peaks at 2.55 eV. Of that relaxation, 0.56 eV is the correction for the cell's size, mostly for the ions' polarisation beyond it. The motion and its forces are only those within the cell. By the forces that set off that motion, the phonons' mean energy is 31 meV, and so the Huang–Rhys factor is 76. That makes the band 0.64 eV wide at half its height in the cold, and 0.87 eV at 300 K. The two states' parabolas cross 0.69 eV up, which is the classical barrier to capture without light. Any error in HSE06's gap passes into these energies.", "At a charge of +2 and 0 at least one starting structure didn't settle, or rearranged the whole cell, and is left out. At a charge of 0 or above, the vacancy's holes can bond the anions around it in many ways. So further starting structures brought those anions together, or moved one towards the empty site. The most promising new structures, if any, were also relaxed in r²SCAN, and count where it finds them clearly lower. A still lower one isn't ruled out.", "These further numbers aren't settled. A state at a charge of +1 isn't counted, since this method can't put a further, loosely held hole on the same footing as the trapped first one. If it is counted, then by r²SCAN's own states, at +2, +1, 0, −1 and −2, without the trapped one, (+2/+1) lies 0.77 eV above the valence-band top, and (+1/0) lies 0.79 eV above the valence-band top."]}, "run_times": {"this_property": ["Our DFT code, r²SCAN single point (18 atoms, 40 k-points): 8 s on 4 vCPUs (AMD EPYC).", "Our DFT code, HSE06 single point with band energies (18 atoms, 24 k-points, bands at 2 k-points): 48 s on 16 vCPUs (AMD EPYC).", "Our DFT code, r²SCAN single point with band energies (18 atoms, 72 k-points, bands at 4 k-points): 11 s on 4 vCPUs (AMD EPYC).", "Our DFT code, r²SCAN DFPT Γ-point phonons, permittivity and Born charges with their ground state (18 atoms, 40 k-points, further k-points of its own for the field's response): 30 s on 16 vCPUs (AMD EPYC).", "pydefect, finite-size charge corrections, 34 runs: 2 to 3 s each on 4 vCPUs (AMD EPYC), summing to 84 s.", "Its runs, timed or not, include those on the perfect crystal, and any on an element, but not those behind its hull of competing phases."]}}